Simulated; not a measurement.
{"material": "amorphous Nb₆₃Al₃₇ oxide", "family": "optical oxide films and glasses", "design": {"base": "Nb", "second": "Al", "second_percent": 37, "third": null, "third_percent": 0, "fourth": null, "fourth_percent": 0}, "nominal_atomic_percent": {"Al": 11.82, "Nb": 20.13, "O": 68.05}, "method": "One cell of this glass, which learned potentials quenched from the melt and DFT then relaxed. One cell's values scatter about the glass's. Springs kept the hot anions from pairing. So fast a quench leaves more disorder than a real glass has, and the composition may really crystallise or unmix. VASP then calculated the cells in r²SCAN+rVV10 at one k-point, without spin. A cell counts as relaxed if no force is over 0.15 eV/Å. A learned potential proposes how the ions follow a strain or a field, and directions in which it slides are pinned. That can leave one cell's modulus a fifth too high. The moduli are Voigt's averages, an upper bound. Neighbours are counted within 1.32 times the cation's usual distance to its three nearest anions, and their means are over the cations. The mean bond length averages each kind of bond's median. The formation energy is from the elements' crystals and molecules, whose runs had their own cutoff and k-meshes, with no correction. The electrons' responses are plain r²SCAN's. The spectrum is of independent electrons on a finer mesh, with the empty bands raised by HSE06's shift. Tauc's line is fitted where α is 30,000 to 200,000 per cm, and no gap is given where it ends well below the cells' lowest transitions. The index is at 633 nm, from ε∞ in a finite field, with that spectrum's dispersion.", "check_against_measurements": {"summary": "Against measurements on dense films and bulk glasses of oxides and oxynitrides, this method's mean error, and its root-mean-square error in a change, were: density 1% low and 5% (45 cases); Young's modulus 18% low and 21% (29 cases); index 1% high and 3% (34 cases); dielectric constant κ 3% low and 37% (76 cases); Tauc gap 13% low and 23% (31 cases, and 1 with no value). Over amorphous materials of all sorts, they were 1% high and 2% for 50 bond lengths, and 1% high and 13% for 53 coordination numbers. No formation energy or thermal conductivity was compared.", "properties": {"density": {"bar": "met", "least_change_taken_as_resolved": "12%"}, "Young's modulus": {"bar": "missed, with an error in a change of 21% (23% among films), against a bar of 11% and 64% for predicting no change", "least_change_taken_as_resolved": "26%"}, "refractive index": {"bar": "missed, with an error in a change of 4.1% among films, against a bar of 3.5% and 19% for predicting no change", "least_change_taken_as_resolved": "7%"}, "dielectric constant κ": {"bar": "missed, with an error in a change of 37% (45% among films), against a bar of 15% and 90% for predicting no change", "least_change_taken_as_resolved": "57%"}, "Tauc gap": {"bar": "missed, with an error in a change of 23%, against a bar of 9% and 39% for predicting no change", "least_change_taken_as_resolved": "26%"}, "mean bond length": {"bar": "missed, with an error in a change of 2.7% among films, against a bar of 2% and 22% for predicting no change", "least_change_taken_as_resolved": "4%"}, "mean coordination number": {"bar": "missed, with an error in a change of 13% (15% among films), against a bar of 10% and 69% for predicting no change", "least_change_taken_as_resolved": "17%"}}}, "atoms_in_the_cell": {"Al": 12, "Nb": 20, "O": 68}, "density_g_per_cm3": 3.978, "youngs_modulus_gpa": 63.984, "mean_coordination": 5.094, "mean_bond_length_angstrom": 1.89, "formation_energy_ev_per_atom": -2.947, "bulk_modulus_gpa": 47.324, "shear_modulus_gpa": 25.098, "failures": [], "structure_from_the_learned_potential": {"cubic_cell_side_angstrom": 11.089, "positions_angstrom": {"Al": [[4.712, 5.956, 5.341], [8.849, 9.577, 6.686], [10.088, 2.0, 4.428], [3.541, 0.83, 4.409], [6.367, 3.474, 3.352], [6.233, 6.315, 10.259], [2.334, 6.795, 0.487], [5.424, 2.936, 6.514], [0.058, 5.917, 2.146], [6.74, 8.871, 4.32], [2.921, 3.485, 5.551], [7.553, 2.367, 10.764]], "Nb": [[7.754, 6.118, 2.408], [10.898, 4.376, 6.933], [1.73, 10.05, 8.369], [10.419, 2.914, 1.463], [10.99, 0.76, 10.657], [10.523, 8.706, 1.1], [3.55, 8.962, 5.458], [3.764, 4.615, 2.835], [0.988, 4.357, 9.937], [0.542, 9.98, 4.557], [1.508, 6.446, 5.248], [6.789, 0.711, 4.741], [8.336, 1.752, 7.495], [7.469, 5.467, 7.23], [4.682, 0.418, 7.935], [10.306, 7.304, 8.763], [4.557, 3.553, 9.874], [8.103, 0.123, 1.82], [4.558, 9.185, 10.678], [4.964, 1.215, 1.448]], "O": [[7.4, 9.808, 5.675], [5.081, 3.344, 2.089], [4.89, 10.415, 1.012], [9.352, 1.09, 2.691], [6.974, 3.663, 7.143], [7.445, 5.954, 9.028], [2.666, 3.676, 10.357], [7.441, 7.437, 3.652], [5.096, 0.015, 4.662], [9.525, 6.596, 1.965], [5.034, 8.41, 4.482], [3.255, 5.935, 4.209], [6.879, 0.98, 0.579], [5.354, 10.722, 9.381], [3.647, 1.164, 2.703], [6.723, 1.545, 2.905], [10.464, 5.392, 8.91], [1.717, 9.796, 6.585], [5.482, 5.148, 3.761], [4.734, 2.592, 8.236], [4.385, 9.936, 6.877], [0.229, 4.576, 0.992], [0.373, 0.15, 8.913], [0.204, 0.695, 4.514], [0.399, 9.964, 0.207], [0.87, 7.298, 1.38], [7.597, 1.77, 9.155], [9.636, 2.975, 7.817], [8.791, 9.473, 1.316], [3.4, 7.217, 6.229], [7.836, 4.4, 3.067], [10.993, 2.674, 10.35], [3.541, 1.866, 5.842], [6.227, 6.384, 6.212], [8.975, 0.015, 7.546], [4.777, 5.404, 9.757], [3.572, 7.983, 0.592], [10.997, 9.379, 2.89], [6.273, 1.153, 6.773], [6.247, 3.518, 10.646], [6.744, 6.176, 0.867], [6.023, 2.633, 4.854], [8.547, 1.555, 5.302], [0.293, 6.475, 6.69], [2.6, 10.449, 4.418], [3.093, 9.27, 9.448], [10.774, 3.124, 5.643], [10.241, 9.415, 5.61], [4.251, 1.862, 11.019], [1.682, 4.604, 5.985], [2.926, 5.431, 1.437], [5.882, 8.047, 10.154], [0.487, 5.897, 3.819], [2.747, 3.397, 3.763], [1.757, 8.247, 4.613], [0.645, 8.448, 8.666], [10.386, 3.312, 3.221], [1.133, 3.72, 8.202], [8.978, 8.11, 7.709], [2.906, 0.587, 8.389], [7.197, 10.274, 3.27], [9.251, 0.577, 11.044], [0.501, 1.393, 1.294], [9.905, 7.772, 10.526], [8.737, 3.134, 0.712], [9.13, 5.328, 6.479], [1.602, 6.132, 10.145], [4.366, 4.355, 6.135]]}}, "structure_relaxed_by_dft": {"cubic_cell_side_angstrom": 11.092, "positions_angstrom": {"Al": [[4.72, 5.948, 5.338], [8.844, 9.535, 6.701], [10.115, 1.975, 4.404], [3.554, 0.806, 4.398], [6.38, 3.486, 3.344], [6.217, 6.355, 10.241], [2.306, 6.791, 0.487], [5.481, 2.97, 6.532], [0.052, 5.897, 2.196], [6.739, 8.889, 4.315], [2.939, 3.457, 5.547], [7.532, 2.416, 10.782]], "Nb": [[7.754, 6.137, 2.382], [10.912, 4.311, 6.938], [1.705, 10.097, 8.346], [10.401, 2.881, 1.466], [11.049, 0.727, 10.717], [10.498, 8.658, 1.123], [3.546, 8.965, 5.442], [3.758, 4.609, 2.83], [0.913, 4.367, 9.959], [0.538, 9.955, 4.57], [1.53, 6.427, 5.302], [6.81, 0.741, 4.739], [8.337, 1.705, 7.514], [7.514, 5.505, 7.23], [4.652, 0.451, 7.903], [10.353, 7.27, 8.752], [4.509, 3.584, 9.857], [8.125, 0.135, 1.818], [4.528, 9.222, 10.683], [4.966, 1.256, 1.406]], "O": [[7.392, 9.776, 5.698], [5.092, 3.335, 2.089], [4.931, 10.436, 1.004], [9.393, 1.095, 2.696], [7.011, 3.704, 7.156], [7.442, 5.962, 9.034], [2.639, 3.73, 10.346], [7.415, 7.463, 3.607], [5.122, 0.024, 4.68], [9.54, 6.623, 1.975], [5.029, 8.433, 4.455], [3.254, 5.915, 4.205], [6.898, 1.003, 0.582], [5.302, 10.774, 9.368], [3.689, 1.149, 2.696], [6.775, 1.58, 2.911], [10.444, 5.33, 8.948], [1.691, 9.834, 6.549], [5.474, 5.139, 3.746], [4.738, 2.619, 8.218], [4.336, 9.947, 6.873], [0.214, 4.567, 1.023], [0.383, 0.206, 8.931], [0.236, 0.676, 4.501], [0.372, 9.93, 0.223], [0.866, 7.273, 1.417], [7.648, 1.795, 9.189], [9.667, 2.921, 7.773], [8.771, 9.477, 1.318], [3.418, 7.19, 6.218], [7.842, 4.429, 3.06], [10.993, 2.661, 10.396], [3.55, 1.836, 5.838], [6.254, 6.369, 6.186], [8.962, 11.057, 7.577], [4.769, 5.425, 9.734], [3.523, 8.012, 0.562], [10.985, 9.344, 2.9], [6.312, 1.195, 6.783], [6.174, 3.492, 10.676], [6.749, 6.182, 0.837], [6.051, 2.649, 4.859], [8.58, 1.529, 5.31], [0.333, 6.46, 6.774], [2.624, 10.419, 4.38], [3.044, 9.366, 9.47], [10.819, 3.104, 5.606], [10.22, 9.414, 5.607], [4.161, 1.868, 11.012], [1.71, 4.58, 6.008], [2.941, 5.433, 1.415], [5.85, 8.082, 10.141], [0.481, 5.901, 3.874], [2.764, 3.367, 3.765], [1.755, 8.228, 4.636], [0.615, 8.502, 8.621], [10.365, 3.333, 3.217], [1.122, 3.682, 8.228], [8.993, 8.047, 7.706], [2.882, 0.643, 8.334], [7.224, 10.307, 3.289], [9.307, 0.608, 0.052], [0.565, 1.399, 1.325], [9.949, 7.735, 10.516], [8.721, 3.175, 0.714], [9.182, 5.315, 6.489], [1.532, 6.162, 10.143], [4.382, 4.34, 6.122]]}}, "run_times": ["melt and quench on the learned potential PET-MAD-S 1.6 (with VASP's single points, to correct its pressure), 6 runs (100 to 101 atoms): 7,732 to 10,149 s each on 4 vCPUs (AMD EPYC).", "r²SCAN+rVV10 relaxation in VASP, 6 runs (100 to 101 atoms): 393 to 802 s each on 16 vCPUs (AMD EPYC).", "r²SCAN response to a field in VASP, 4 runs (100 atoms): 1,890 to 4,296 s each on 16 vCPUs (AMD EPYC, Intel Xeon).", "r²SCAN+rVV10 force constants in VASP, 4 runs (100 atoms): 564 to 943 s each on 16 vCPUs (AMD EPYC, Intel Xeon).", "r²SCAN+rVV10 elastic constants in VASP, 6 runs (100 to 101 atoms): 913 to 1,555 s each on 16 vCPUs (AMD EPYC, Intel Xeon).", "HSE06 levels in VASP, 4 runs (100 atoms): 256 to 316 s each on 16 vCPUs (AMD EPYC).", "r²SCAN optical spectrum in VASP, 4 runs (100 atoms): 572 to 1,257 s each on 16 vCPUs (AMD EPYC, Intel Xeon).", "r²SCAN response to a field in VASP (again, by damped steps, as the Born charges had missed their sum rule) (100 atoms): 6,259 s on 16 vCPUs (AMD EPYC).", "r²SCAN response to a field in VASP (again, by damped steps, as the Born charges had missed their sum rule), with no result: 6,964 s on 16 vCPUs (AMD EPYC)."]}